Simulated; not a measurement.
{"formula": "Pd2PtZn5", "space_group": "I4/mmm", "property": "relaxed structure and formation energy", "method": {"name": "r²SCAN", "program": "dft", "known_error": "On alloys and other crystals with few anions or none in our tests, it missed measured formation enthalpies by 0.05 eV per atom and volumes by 1.5% on average. Its competing phases and elements may have used any of our builds. Put on one zero, their energies agreed within 0.13 meV per atom in nine of ten, but about one magnetic run in fifty ended in another state."}, "notes": ["A learned potential took the relaxation's first steps, and DFT finished it. No distortion of lower symmetry was looked for, except any that an order of spins or orbitals brings, so the crystal may be unstable against one.", "The values with spin–orbit coupling rest on a further run, with no atom moved. All the others leave it out.", "The hull is built from a list of measured and predicted phases of these elements, in the same method. Most of those were relaxed by a learned potential and then loosely by DFT, which in a few left the potential's cell as it was.", "In our tests the cohesive energies of 22 transition metals missed by 0.4 eV per atom on average, and a compound carries its elements' errors in proportion.", "The states at the Fermi level are averaged over about 0.1 eV.", "A label such as Zn1 counts that element's sites, in the structure's order.", "The formation energy is relative to fcc Pd (ferromagnetic in r²SCAN, unlike the real metal; the moments lower that metal by about 10 meV per Pd atom), fcc Pt and hcp Zn.", "Our list of phases has no other structure of this formula, so none was compared."], "values": {"formation_energy_eV_per_atom": -0.476, "energy_above_hull_meV_per_atom": 42, "cohesive_energy_eV_per_atom": 3.13, "band_gap_eV": 0.0, "states_at_fermi_level_per_eV_per_atom": 0.27, "unenhanced_sommerfeld_coefficient_mJ_per_K2_per_mol_of_atoms": 0.63, "density_g_per_cm3": 10.86, "volume_Å3_per_atom": 14.04, "magnetic_order": "none", "formation_energy_with_spin_orbit_eV_per_atom": -0.467, "band_gap_with_spin_orbit_eV": 0.0, "states_at_fermi_level_with_spin_orbit_per_eV_per_atom": 0.27, "dimensions_of_bonding": 3, "is_polar": false, "nearest_neighbours_Å": {"Pd–Zn": 2.63, "Pt–Zn": 2.7, "Zn–Zn": 2.7}, "neighbours": {"Pd": "8 Zn (4 at 2.63 and 4 at 2.65 Å) and 4 Pd at 2.80 Å [cuboctahedron]", "Pt": "12 Zn (8 at 2.70 and 4 at 2.80 Å) [cuboctahedron]", "Zn1": "8 Zn at 2.70 Å and 4 Pt at 2.80 Å [cuboctahedron]", "Zn2": "4 Pd (2 at 2.63 and 2 at 2.65 Å), 2 Pt at 2.70 Å and 6 Zn (2 at 2.70 and 4 at 2.80 Å) [cuboctahedron]"}, "shortest_distances_of_other_pairs_Å": {"Pd–Pt": 3.57, "Pt–Pt": 3.96}, "lowest_mixture_of_other_formulas": [{"formula": "PdZn", "space_group": "P4/mmm", "share_of_atoms": 0.5, "formation_energy_eV_per_atom": -0.596, "structure_is_from": "the Materials Project"}, {"formula": "PtZn3", "space_group": "I4/mmm", "share_of_atoms": 0.5, "formation_energy_eV_per_atom": -0.441, "structure_is_from": "the Materials Project"}], "energy_above_that_mixture_meV_per_atom": 42}, "structure": {"cell": {"a": 3.957, "c": 14.351}, "sites": [["Pd", "4e", 0, 0, 0.2486], ["Pt", "2a", 0, 0, 0], ["Zn", "2b", 0, 0, 0.5], ["Zn", "8g", 0, 0.5, 0.1282]], "relaxed_in": "r²SCAN", "before_relaxation": {"source": "a calculated one from the Alexandria database", "space_group": "I4/mmm", "cell": {"a": 4.088, "c": 13.94}, "sites": [["Pd", "4e", 0, 0, 0.2478], ["Pt", "2a", 0, 0, 0], ["Zn", "2b", 0, 0, 0.5], ["Zn", "8g", 0, 0.5, 0.1274]]}}, "notes_on_the_results": {"notes": ["No lower state came from starting with parallel spins."]}, "run_times": {"relaxation_and_ground_state": ["The learned potential PET-MAD, first guess at the structure, which DFT may not use (8 atoms): 10 s on 4 vCPUs (Intel Xeon).", "r²SCAN single point, 5 runs (8 atoms): from 7 s (72 k-points, spin-polarised) to 15 s (400 k-points, spin-polarised, light settings) on 4 vCPUs (AMD EPYC), summing to 55 s.", "r²SCAN relaxation (8 atoms, 400 k-points, 7 steps): 20 s on 4 vCPUs (AMD EPYC).", "r²SCAN single point with band energies (8 atoms, 400 k-points, bands at 172 k-points): 21 s on 4 vCPUs (AMD EPYC).", "r²SCAN single point with density of states (8 atoms, 243 k-points, 1,944-point k-mesh for the density of states): 19 s on 4 vCPUs (AMD EPYC).", "r²SCAN+SOC single point with density of states (8 atoms, 243 k-points, 1,944-point k-mesh for the density of states): 22 s on 16 vCPUs (AMD EPYC).", "Together these used 14 vCPU-minutes."]}}